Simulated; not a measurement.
{"material": "amorphous SiO₂/largely crystalline HfO₂ with an oxide layer of 75% Li and 25% Pb", "family": "dipole layers between amorphous silica and largely crystalline hafnia", "design": {"dopant": "Li", "codopant": "Pb", "share": 25}, "added_cations_1e14_per_cm2": {"Li": 5.44, "Pb": 1.81}, "method": "Learned potentials made this structure. NEP89 quenched the two films, and PET-MAD relaxed them, and then, with every mass set to 25 u, melted the middle of the stack at 5000 K, held it at 3200 K for 4.5 ps, cooled it to 1400 K in 9 ps and then to 100 K, and relaxed it. r²SCAN at 500 eV (PAW, Γ point, dipole correction) then relaxed it for up to 12 steps, towards 0.12 eV/Å. Atoms tagged 0 stayed where the potentials put them, and those tagged 2 moved as one body. The undoped stacks' and crystalline oxides' values were calculated beforehand in the DFT code, with the same PAW files. A threshold shift is the vacuum step of a blank, which is the same stack with a layer of HfO₂, less this stack's.", "check_against_measurements": "This method missed its check: for six elements, differences between mean shifts were 0.32 V off, where 0.25 was allowed and predicting no change gives 0.44. That supports a large change's direction, and not its size. The other quantities are unchecked. No measured shift was compared for Li. No measured shift was compared for Pb.", "limits": "There is no silicon channel, gate metal or fixed charge, and the layer was put at the interface by hand. The potentials have no explicit long-range electrostatics. PET-MAD's energies favour large dipoles more than r²SCAN's do, so it probably exaggerates differences between layers. The slab's free faces can set its gap. The melt's height is fixed by an assumed volume for each oxide, which the added thickness mostly repeats.", "note": "This is one small glass. Its step scatters from glass to glass by 0.6 to 1.2 V, depending on the layer, so only the mean of many is a prediction. A state's shares are as the DFT code divides it among the atoms, and another division would give other shares.", "zero_of_the_shifts": "The blank only adds HfO₂ to HfO₂, which should shift nothing, yet its vacuum step lies 0.26 ± 0.05 V from that of the stack with no layer, for an unknown cause. So the zero of these shifts is unsure by about that much, and those from the blank were mostly more negative than the measured ones.", "threshold_shift_of_all_cells_V": {"mean": -0.996, "standard_error": 0.079, "cells": 126, "mean_from_the_stack_with_no_layer": -0.726}, "r2SCAN": {"vacuum_step_hafnia_less_silica_eV": 0.78, "slab_gap_eV": 3.49, "highest_filled_state_shares": {"O": 0.94, "Si": 0.0, "Hf": 0.04, "Li": 0.02, "Pb": 0.0}, "lowest_empty_state_shares": {"O": 0.67, "Si": 0.25, "Hf": 0.01, "Li": 0.05, "Pb": 0.03}, "threshold_shift_V": -2.35, "largest_force_left_eV_per_angstrom": 0.116, "dopants": {"Li": {"effective_coordination_number": 3.31, "oxygen_bond_angstrom": 1.971, "share_of_its_oxygens_on_Si": 0.43, "share_of_its_oxygens_on_Hf": 0.76}, "Pb": {"effective_coordination_number": 3.78, "oxygen_bond_angstrom": 2.377, "share_of_its_oxygens_on_Si": 0.67, "share_of_its_oxygens_on_Hf": 0.56}}, "Si_O_Si_bridges": 42, "oxygens_on_one_Si": 12, "O_O_bonds": 0}, "structure_from_the_learned_potentials": {"cell_angstrom": [10.5, 10.5, 28.0], "elements": "O Si Si O O Si Si O O Si O O O O O O Si Si O O O O O Si O O O O O Si O O Si Si Si O O O O O Si O Si O O Si O Si O O O O O O Si Si Si O Si O Si O O O O O Si Si Si O O O O O O O Hf O O Hf Hf O Hf O Hf O O Hf O O O Hf O O Hf O Hf O O Hf O O O O Hf O O O Hf Hf O O O Hf O Hf O Hf O O O Hf O Hf O Hf O O O Hf O O Hf O O Hf O Hf O O O Hf O O Li Li Li O O Pb O O Pb O Li Li Li", "tags": "0111011010010010000011001111000001011000110100110100011000110100110110001221211212112121121222211112112222122112222121112112211212111221221121221111111111111", "positions_angstrom": [[3.617, 1.126, 7.369], [0.012, 1.22, 11.802], [9.693, 3.423, 13.724], [7.44, 0.229, 9.718], [2.63, 7.328, 5.542], [7.425, 5.221, 12.498], [3.151, 1.387, 11.406], [6.095, 4.151, 5.779], [7.083, 6.335, 13.643], [1.507, 3.139, 6.165], [9.418, 0.23, 5.996], [1.854, 8.246, 9.933], [2.141, 4.634, 5.926], [0.182, 6.115, 5.988], [6.035, 2.82, 10.129], [10.441, 2.784, 5.833], [6.279, 2.517, 5.97], [1.749, 6.162, 6.318], [7.219, 9.412, 6.848], [8.988, 1.961, 7.919], [4.032, 0.125, 11.897], [10.198, 2.687, 12.375], [2.459, 2.173, 5.268], [8.832, 9.543, 6.949], [8.312, 4.158, 13.291], [6.106, 9.142, 11.299], [8.236, 8.156, 10.141], [4.341, 8.265, 13.048], [9.32, 8.074, 6.553], [2.61, 7.685, 8.638], [4.846, 8.746, 6.309], [6.202, 2.205, 7.568], [6.778, 5.261, 6.77], [0.173, 5.699, 15.337], [9.443, 6.507, 6.924], [9.955, 1.249, 10.262], [9.728, 0.029, 12.57], [1.699, 2.822, 7.76], [9.465, 6.393, 8.556], [7.808, 2.2, 5.518], [1.38, 7.422, 11.269], [6.015, 4.441, 12.13], [3.26, 8.761, 6.086], [10.41, 6.789, 10.953], [5.09, 1.649, 5.253], [9.194, 1.832, 6.294], [2.935, 1.55, 9.808], [5.12, 9.594, 12.51], [9.324, 9.931, 8.447], [8.062, 5.747, 11.059], [3.969, 6.852, 8.952], [2.619, 8.9, 7.563], [6.53, 4.688, 8.27], [1.264, 8.445, 12.487], [5.707, 2.859, 11.748], [3.077, 2.262, 8.396], [6.088, 8.315, 7.215], [6.265, 6.781, 6.725], [9.03, 6.736, 10.137], [1.656, 1.14, 11.97], [3.602, 1.123, 5.738], [4.045, 2.676, 11.884], [8.343, 5.433, 6.425], [1.749, 6.509, 7.926], [0.266, 7.182, 14.673], [2.49, 6.309, 11.644], [5.746, 3.326, 8.647], [8.897, 0.82, 9.137], [6.974, 9.154, 9.935], [5.972, 8.356, 8.848], [3.092, 10.142, 5.235], [4.138, 3.494, 8.496], [9.341, 2.326, 14.844], [0.3, 7.974, 20.741], [0.349, 9.725, 22.696], [6.937, 9.627, 18.974], [1.714, 9.723, 21.221], [4.266, 6.328, 18.737], [5.963, 9.969, 13.855], [6.963, 2.716, 21.239], [0.507, 7.959, 18.636], [5.552, 0.971, 20.751], [0.025, 1.043, 15.876], [1.113, 10.256, 14.745], [9.555, 4.467, 22.331], [1.474, 6.255, 19.008], [8.407, 9.721, 22.761], [7.394, 6.149, 15.664], [1.806, 8.125, 17.082], [8.075, 4.466, 20.953], [3.748, 4.307, 17.408], [6.963, 6.217, 21.239], [3.15, 9.721, 22.755], [8.409, 6.22, 22.761], [1.714, 2.722, 21.218], [4.367, 9.768, 18.972], [8.201, 9.682, 17.085], [9.206, 5.6, 16.047], [6.534, 0.443, 16.78], [6.966, 9.718, 21.235], [9.068, 9.835, 15.242], [0.219, 4.598, 14.133], [5.593, 2.716, 22.712], [5.548, 4.466, 20.753], [1.713, 6.223, 21.221], [2.829, 7.973, 20.937], [1.328, 5.344, 16.411], [8.078, 7.968, 20.948], [9.553, 7.969, 22.331], [5.528, 4.66, 18.509], [6.757, 6.276, 19.073], [5.549, 7.962, 20.752], [8.408, 2.716, 22.765], [9.555, 0.97, 22.33], [5.594, 6.215, 22.712], [5.551, 7.941, 18.712], [0.298, 4.472, 20.74], [5.662, 0.868, 18.61], [6.513, 1.816, 12.602], [1.536, 0.747, 17.273], [0.35, 2.722, 22.697], [2.47, 2.707, 17.289], [9.421, 0.654, 17.536], [4.296, 4.47, 22.333], [5.593, 9.719, 22.702], [2.975, 6.359, 17.099], [1.496, 2.86, 18.969], [2.832, 0.971, 20.935], [4.034, 1.434, 17.556], [4.297, 7.969, 22.333], [6.321, 2.771, 18.984], [3.806, 10.112, 15.518], [2.939, 9.841, 17.539], [2.828, 4.475, 20.937], [0.349, 6.22, 22.698], [10.447, 9.027, 13.904], [0.303, 0.976, 20.739], [4.298, 0.969, 22.332], [1.536, 9.604, 19.147], [1.583, 2.417, 15.518], [8.08, 0.969, 20.945], [4.851, 8.431, 15.165], [3.151, 2.722, 22.748], [3.151, 6.224, 22.752], [0.643, 4.544, 18.943], [2.598, 7.113, 13.599], [3.168, 5.192, 8.658], [6.33, 4.925, 16.665], [6.72, 7.98, 16.204], [5.476, 1.416, 15.12], [9.245, 8.166, 17.822], [4.307, 8.171, 17.12], [4.646, 6.62, 11.192], [3.7, 6.776, 15.187], [2.509, 0.854, 14.632], [0.412, 0.955, 18.867], [7.854, 0.599, 13.114]]}, "structure_after_r2SCAN": {"cell_angstrom": [10.5, 10.5, 28.0], "elements": "O Si Si O O Si Si O O Si O O O O O O Si Si O O O O O Si O O O O O Si O O Si Si Si O O O O O Si O Si O O Si O Si O O O O O O Si Si Si O Si O Si O O O O O Si Si Si O O O O O O O Hf O O Hf Hf O Hf O Hf O O Hf O O O Hf O O Hf O Hf O O Hf O O O O Hf O O O Hf Hf O O O Hf O Hf O Hf O O O Hf O Hf O Hf O O O Hf O O Hf O O Hf O Hf O O O Hf O O Li Li Li O O Pb O O Pb O Li Li Li", "tags": "0111011010010010000011001111000001011000110100110100011000110100110110001221211212112121121222211112112222122112222121112112211212111221221121221111111111111", "positions_angstrom": [[3.617, 1.126, 7.369], [0.011, 1.38, 11.766], [9.63, 3.604, 13.536], [7.434, 0.272, 9.678], [2.63, 7.328, 5.542], [7.328, 5.39, 12.423], [3.134, 1.502, 11.389], [6.095, 4.151, 5.779], [7.06, 6.514, 13.58], [1.507, 3.139, 6.165], [9.418, 0.23, 5.996], [1.821, 8.242, 9.911], [2.141, 4.634, 5.926], [0.182, 6.115, 5.988], [6.038, 2.872, 10.14], [10.441, 2.784, 5.833], [6.279, 2.517, 5.97], [1.749, 6.162, 6.318], [7.219, 9.412, 6.848], [8.988, 1.961, 7.919], [4.061, 0.256, 11.77], [10.241, 2.904, 12.207], [2.459, 2.173, 5.268], [8.832, 9.543, 6.949], [8.259, 4.291, 13.058], [6.104, 9.204, 11.281], [8.257, 8.248, 10.092], [4.238, 8.439, 12.945], [9.32, 8.074, 6.553], [2.61, 7.685, 8.638], [4.846, 8.746, 6.309], [6.202, 2.205, 7.568], [6.778, 5.261, 6.77], [0.076, 5.87, 15.247], [9.443, 6.507, 6.924], [10.006, 1.284, 10.211], [9.688, 0.279, 12.586], [1.699, 2.822, 7.76], [9.465, 6.393, 8.556], [7.808, 2.2, 5.518], [1.247, 7.539, 11.278], [5.908, 4.596, 12.1], [3.26, 8.761, 6.086], [10.339, 6.794, 10.94], [5.09, 1.649, 5.253], [9.194, 1.832, 6.294], [2.864, 1.586, 9.8], [5.108, 9.726, 12.45], [9.324, 9.931, 8.447], [7.909, 5.884, 10.957], [3.969, 6.852, 8.952], [2.619, 8.9, 7.563], [6.53, 4.688, 8.27], [0.995, 8.692, 12.34], [5.668, 2.993, 11.749], [3.077, 2.262, 8.396], [6.088, 8.315, 7.215], [6.265, 6.781, 6.725], [8.979, 6.796, 10.103], [1.661, 1.274, 12.02], [3.602, 1.123, 5.738], [3.999, 2.817, 11.825], [8.343, 5.433, 6.425], [1.749, 6.509, 7.926], [0.289, 7.336, 14.569], [2.325, 6.471, 11.815], [5.746, 3.326, 8.647], [8.91, 0.826, 9.136], [6.96, 9.199, 9.92], [5.972, 8.356, 8.848], [3.092, 10.142, 5.235], [4.138, 3.494, 8.496], [9.185, 2.466, 14.584], [0.136, 8.425, 20.514], [0.185, 10.176, 22.469], [6.76, 10.061, 18.75], [1.551, 10.174, 20.994], [4.113, 6.734, 18.61], [5.833, 10.126, 13.834], [6.8, 3.167, 21.012], [0.28, 8.391, 18.421], [5.388, 1.422, 20.524], [-0.075, 1.314, 15.708], [0.981, 10.41, 14.732], [9.391, 4.918, 22.104], [1.294, 6.694, 18.763], [8.244, 10.172, 22.534], [7.315, 6.531, 15.63], [1.566, 8.519, 16.885], [7.911, 4.917, 20.726], [3.63, 4.718, 17.258], [6.8, 6.668, 21.012], [2.986, 10.172, 22.528], [8.245, 6.672, 22.534], [1.55, 3.173, 20.991], [4.19, 10.228, 18.733], [7.977, 10.061, 16.913], [9.117, 5.871, 15.96], [6.359, 0.876, 16.567], [6.803, 10.169, 21.008], [8.825, 10.054, 15.036], [0.081, 4.802, 14.024], [5.43, 3.168, 22.485], [5.384, 4.917, 20.526], [1.55, 6.674, 20.994], [2.666, 8.424, 20.71], [1.225, 5.43, 16.319], [7.914, 8.419, 20.721], [9.39, 8.42, 22.104], [5.379, 5.065, 18.333], [6.607, 6.71, 18.827], [5.385, 8.413, 20.525], [8.244, 3.167, 22.538], [9.392, 1.421, 22.103], [5.43, 6.666, 22.485], [5.394, 8.361, 18.49], [0.134, 4.923, 20.513], [5.455, 1.328, 18.38], [6.465, 1.989, 12.646], [1.368, 1.236, 17.134], [0.187, 3.173, 22.47], [2.254, 3.208, 17.006], [9.26, 0.969, 17.333], [4.133, 4.921, 22.106], [5.429, 10.17, 22.475], [2.766, 6.724, 17.066], [1.337, 3.324, 18.714], [2.668, 1.422, 20.708], [3.858, 1.917, 17.3], [4.133, 8.42, 22.106], [6.178, 3.199, 18.78], [3.592, 10.437, 15.332], [2.72, 10.263, 17.36], [2.664, 4.926, 20.71], [0.186, 6.672, 22.471], [10.305, 9.211, 13.882], [0.139, 1.427, 20.512], [4.134, 1.42, 22.105], [1.337, 10.024, 18.92], [1.417, 2.668, 15.203], [7.917, 1.42, 20.718], [4.612, 8.714, 15.077], [2.987, 3.173, 22.521], [2.987, 6.675, 22.526], [0.432, 4.968, 18.701], [2.248, 7.158, 13.708], [3.232, 5.207, 8.624], [6.239, 5.26, 16.485], [6.458, 8.317, 16.16], [5.168, 1.731, 14.944], [9.016, 8.498, 17.569], [4.026, 8.546, 17.006], [4.474, 6.708, 11.345], [3.485, 7.049, 15.12], [2.298, 1.1, 14.318], [0.228, 1.465, 18.668], [7.981, 0.969, 13.474]]}, "run_times": ["melt and quench of 2 cells with the learned potential PET-MAD, 64 runs (157 atoms): 3,296 to 5,521 s each on 4 vCPUs (AMD EPYC, Intel Xeon).", "r²SCAN relaxation, 126 runs (157 atoms): 100 to 691 s each on 16 vCPUs (AMD EPYC, Intel Xeon).", "HSE06 single point, 4 runs (157 atoms): 333 to 671 s each on 16 vCPUs (AMD EPYC, Intel Xeon)."]}